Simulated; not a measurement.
{"formula": "CrPd4Ag", "space_group": "Pmmm", "property": "magnetocrystalline anisotropy and orbital moments", "method": {"name": "r²SCAN with spin–orbit coupling, in the projected form, by second variation, summed by tetrahedra", "program": "dft", "known_error": "On 20 ferromagnetic metals in our tests, given their measured structures and orders, it had the measured easy direction for 16 and the anisotropy constant within a factor of two for 10, but another order can reverse its sign. r²SCAN has no unique form for spins that can tilt. On 60 random magnets with small cells, in the DFT code but with smearing, older PAW data and coarser k-meshes, the spin–orbit part in its multicollinear form, which we trust less, differed from the projected form's by a median of 21%, and had the other sign for 6. In the projected form, second variation came within 10% of self-consistent runs for 56 of the 58 of those that had both."}, "notes": ["The anisotropy is for 0 K, and includes the dipolar energy. We haven't tested the orbital moments against measurements.", "An element's sites are numbered as they come in the structure.", "The remaining notes are on the crystal's structure and ground state.", "r²SCAN puts the magnetic metals Cr, Fe and Co too low in energy beside many of their compounds, so one that has been made can seem unstable, most of all where that element is among its competing phases.", "r²SCAN can give a metal moments that are too large, or that the real one lacks, and can choose the wrong order."], "values": {"anisotropy_constant_MJ_per_m3": 0.7, "anisotropy_energy_meV_per_magnetic_atom": 0.4, "easy_axis": "a", "hard_axis": "c", "direction_is_clear_of_the_k_point_error": true, "orbital_moments_μB": {"spins along a": {"Cr": 0.032, "Pd1": 0.025}, "spins along b": {"Cr": 0.011, "Pd1": 0.022}}}, "structure": {"cell": {"a": 2.796, "b": 3.887, "c": 8.372}, "sites": [["Cr", "1a", 0, 0, 0], ["Pd", "2q", 0, 0, 0.3251], ["Pd", "2t", 0.5, 0.5, 0.1602], ["Ag", "1h", 0.5, 0.5, 0.5]], "relaxed_in": "r²SCAN", "starting_structure": "a calculated one from the Alexandria database"}, "ground_state": {"method": "r²SCAN", "program": "dft", "energy_above_hull_meV_per_atom": 32, "magnetic_order": "antiferromagnetic"}, "notes_on_the_results": {"notes": ["In the calculated order, spins are opposed in all of the Cr–Cr pairs at 2.80 Å and in all at 3.89 Å. The real crystal's pattern can be another.", "Spin–orbit coupling is added to the collinear state by second variation. In r²SCAN the spin moments within atomic spheres are Cr ±3.30, Pd1 ±0.11 μB.", "The easiest direction is a. Spins along b cost 0.397 meV per magnetic atom more, and along c, the hardest, 0.604. The barrier between the first two is K = 0.70 MJ/m³, to within about 0.17 from the k-points and how they are summed.", "In meV per magnetic atom, the energy along b less that along a is made of +0.264 from spin–orbit coupling in second variation with smearing, +0.195 from removing the smearing and −0.062 from the dipolar fields between the atoms (without a sample's shape). Half the change in each element's spin–orbit energy is Cr −0.004, Pd +0.313, Ag −0.054. That splits what two elements cause together equally between them, and would add up to the first part if second order were exact. The shares leave out what removing the smearing adds, so they are at best a rough guide to which element causes the anisotropy.", "Orbital moments are means over a site's atoms, projected on orthogonalised (Löwdin) atomic orbitals, in second variation, and positive where parallel to the atom's spin.", "The dipolar part is summed over the spin density of the run without spin–orbit coupling. It leaves out each atom's field on itself, taking an atom to be all the points that lie nearest to it.", "In its projected form, r²SCAN sees the spin density only along the direction that is being tested, so a tilt of the spins away from that direction has no exchange field.", "The finest k-mesh has 6,912 points. The directions' energies are summed on it by tetrahedra, which have no smearing but converge more slowly with the k-mesh. The density, the spin and orbital moments and the elements' shares have a Gaussian smearing of 0.1 eV. The PAW data and the cutoff, of 528 eV, are the defaults of the DFT code."]}, "run_times": {"this_property": ["r²SCAN single point (12 atoms, 256 k-points, spin-polarised): 18 s on 8 vCPUs (Intel Xeon).", "NumPy and SciPy, dipolar sum over the spin density: 3 s on 8 vCPUs (Intel Xeon).", "r²SCAN single point with force-theorem magnetic anisotropy, continued from the converged state, 2 runs (12 atoms, 256 k-points, spin-polarised): 2.9 min (2,048-point k-mesh for the non-self-consistent bands) and 8.0 min (6,912-point k-mesh for the non-self-consistent bands) on 8 vCPUs (Intel Xeon).", "Together these used 89 vCPU-minutes."]}}